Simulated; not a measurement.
{"formula": "Cs2RbInF6", "space_group": "Fm-3m", "property": "lattice thermal conductivity", "of": {"temperature_K": 300}, "method": {"name": "harmonic phonons by finite displacements in r²SCAN", "program": "Our DFT code for the forces and phonopy 4.13 for the interpolation, with our own scripts for the force constants and sums", "known_error": "In our tests of r²SCAN, 11 of 136 crystals with a measured structure had an imaginary mode, and in 7 crystals whose lowest mode was at 20i to 73i cm⁻¹, VASP's lay within 9 cm⁻¹ of it."}, "notes": ["The remaining notes are on the crystal's structure and ground state.", "The gap of a halide in r²SCAN is typically 25 to 35% too narrow, by our tests."], "caution": "Some of these results are doubtful; see the notes after them.", "values": {"conductivity_W_per_m_K": null}, "structure": {"cell": {"a": 9.464}, "sites": [["Cs", "8c", 0.25, 0.25, 0.25], ["Rb", "4a", 0, 0, 0], ["In", "4b", 0.5, 0.5, 0.5], ["F", "24e", 0.2804, 0, 0]], "relaxed_in": "r²SCAN", "starting_structure": "a calculated one from the Materials Project"}, "ground_state": {"method": "r²SCAN", "program": "our DFT code", "energy_above_hull_meV_per_atom": 0, "magnetic_order": "none"}, "notes_on_the_results": {"notes": ["No conductivity was calculated, since the Boltzmann equation needs every phonon to be real.", "There are imaginary modes at 8 of the 8 wavevectors that were calculated. The lowest calculated mode is 52i cm⁻¹ at Γ. It has 100% of its kinetic energy on F. F moves furthest. So the crystal would distort at 0 K, unless zero-point motion prevents it. Heat can make such a structure stable, which harmonic phonons can't show."]}, "run_times": {"this_property": ["Our DFT code, r²SCAN single point, 13 runs: from 16 s (10 atoms, 4×4×4 k-mesh) to 56 s (20 atoms, 32 k-points) on 4 vCPUs (Intel Xeon), summing to 7.5 min.", "Our DFT code, r²SCAN single point, 25 runs (40 atoms, 16 k-points): 13 to 45 s each on 16 vCPUs (Intel Xeon), summing to 9.8 min.", "Our DFT code, r²SCAN DFPT permittivity and Born charges with their ground state (10 atoms, 4×4×4 k-mesh, further k-points of its own for the field's response): 27 s on 4 vCPUs (Intel Xeon).", "phonopy, phonon spectrum and thermal properties from given force constants (10 atoms): 3 s on 4 vCPUs (Intel Xeon).", "phonopy, phonon density of states from given force constants (10 atoms): 3 s on 4 vCPUs (Intel Xeon).", "Together these used 3.1 vCPU-hours."]}}